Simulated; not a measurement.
{"formula": "MgFeRh4Zn2", "space_group": "P4/mmm", "property": "relaxed structure and formation energy", "method": {"name": "r²SCAN", "program": "dft", "known_error": "On magnetic metals in our tests, it missed measured formation enthalpies by 0.08 eV per atom and volumes by 2% on average. Its competing phases and elements may have used any of our builds. Put on one zero, their energies agreed within 0.13 meV per atom in nine of ten, but about one magnetic run in fifty ended in another state."}, "notes": ["A learned potential took the relaxation's first steps, and DFT finished it. No distortion of lower symmetry was looked for, except any that an order of spins or orbitals brings, so the crystal may be unstable against one.", "The hull is built from a list of measured and predicted phases of these elements, in the same method. Most of those were relaxed by a learned potential and then loosely by DFT, which in a few left the potential's cell as it was.", "In our tests the cohesive energies of 22 transition metals missed by 0.4 eV per atom on average, and a compound carries its elements' errors in proportion.", "The states at the Fermi level are averaged over about 0.1 eV.", "A label such as Zn1 counts that element's sites, in the structure's order.", "Our list of phases has no other structure of this formula, so none was compared.", "r²SCAN puts the magnetic metals Cr, Fe and Co too low in energy beside many of their compounds, so one that has been made can seem unstable, most of all where that element is among its competing phases. In our tests, the formation energies of CoSb, Co₂P, Zr₂Co, HfCo₂, FeGe, FeSi and Cr₃Si lay about 0.1 to 0.2 eV per atom above measured ones, but those of Pt's alloys with Cr or Fe (CrPt₃, FePt, FePt₃ and Fe₃Pt) lay about as far below.", "r²SCAN can give a metal moments that are too large, or that the real one lacks, and can choose the wrong order."], "caution": "Some of these results are doubtful; see the notes after them.", "structure": {"cell": {"a": 4.252, "c": 6.005}, "sites": [["Mg", "1a", 0, 0, 0], ["Fe", "1d", 0.5, 0.5, 0.5], ["Rh", "4i", 0, 0.5, 0.2581], ["Zn", "1b", 0, 0, 0.5], ["Zn", "1c", 0.5, 0.5, 0]], "relaxed_in": "r²SCAN", "before_relaxation": {"source": "a calculated one from the Open Quantum Materials Database", "space_group": "P4/mmm", "cell": {"a": 4.282, "c": 6.077}, "sites": [["Mg", "1a", 0, 0, 0], ["Fe", "1d", 0.5, 0.5, 0.5], ["Rh", "4i", 0, 0.5, 0.258], ["Zn", "1b", 0, 0, 0.5], ["Zn", "1c", 0.5, 0.5, 0]]}}, "values": {"formation_energy_eV_per_atom": -0.422, "energy_above_hull_meV_per_atom": 6, "cohesive_energy_eV_per_atom": 4.31, "band_gap_eV": 0.0, "states_at_fermi_level_per_eV_per_atom": 0.42, "unenhanced_sommerfeld_coefficient_mJ_per_K2_per_mol_of_atoms": 0.99, "density_g_per_cm3": 9.52, "volume_Å3_per_atom": 13.57, "magnetic_order": "antiferromagnetic", "kind_of_order_is_decided_in_this_method": true, "net_moment_μB_per_formula_unit": 0.0, "dimensions_of_bonding": 3, "is_polar": false, "nearest_neighbours_Å": {"Fe–Rh": 2.57, "Rh–Zn": 2.57, "Mg–Rh": 2.63}, "neighbours": {"Mg": "8 Rh at 2.63 Å and 6 Zn (2 at 3.00 and 4 at 3.01 Å)", "Fe": "8 Rh at 2.57 Å and 6 Zn (2 at 3.00 and 4 at 3.01 Å)", "Rh": "2 Fe at 2.57 Å, 4 Zn (2 at 2.57 and 2 at 2.63 Å), 2 Mg at 2.63 Å and 6 Rh (1 at 2.91, 4 at 3.01 and 1 at 3.10 Å)", "Zn1": "8 Rh at 2.57 Å, 2 Mg at 3.00 Å and 4 Fe at 3.01 Å", "Zn2": "8 Rh at 2.63 Å, 2 Fe at 3.00 Å and 4 Mg at 3.01 Å"}, "lowest_mixture_of_other_formulas": [{"formula": "FeRh2Zn", "space_group": "Fm-3m", "share_of_atoms": 0.5, "formation_energy_eV_per_atom": -0.398, "structure_is_from": "the Materials Project"}, {"formula": "MgRh2Zn", "space_group": "P4/mmm", "share_of_atoms": 0.5, "formation_energy_eV_per_atom": -0.457, "structure_is_from": "OQMD"}], "energy_above_that_mixture_meV_per_atom": 6}, "notes_on_the_results": {"notes": ["The formation energy is relative to hcp Mg, ferromagnetic bcc Fe, fcc Rh and hcp Zn.", "In its magnetic order, a distortion shifts atoms by up to 0.02 Å, which is averaged out in the structure that is given."]}, "run_times": {"relaxation_and_ground_state": ["The learned potential PET-OMat, first guess at the structure, which DFT may not use (8 atoms): 8 s on 4 vCPUs (AMD EPYC).", "r²SCAN single point, 10 runs: from 8 s (8 atoms, 96 k-points, spin-polarised) to 31 s (16 atoms, 200 k-points, spin-polarised, light settings) on 4 vCPUs (AMD EPYC), summing to 3.3 min.", "r²SCAN single point, 6 runs (spin-polarised): from 12 s (16 atoms, 250 k-points, light settings) to 53 s (32 atoms, 192 k-points) on 16 vCPUs (AMD EPYC), summing to 2.7 min.", "r²SCAN relaxation, 3 runs (spin-polarised): from 10 s (8 atoms, 360 k-points, 6 steps) to 51 s (32 atoms, 90 k-points, 4 steps) on 16 vCPUs (AMD EPYC), summing to 82 s.", "r²SCAN single point with band energies (32 atoms, 192 k-points, bands at 102 k-points, spin-polarised): 96 s on 16 vCPUs (AMD EPYC).", "Together these used 1.7 vCPU-hours."]}}